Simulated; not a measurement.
{"formula": "C14H6Dy2K2O18", "space_group": "P-1", "property": "Bader charges", "method": {"name": "r²SCAN+rVV10, with Bader's analysis of the density", "program": "our DFT code", "known_error": "In our tests on ten compounds of lanthanides with 4f in the core, our DFT code's charge on the lanthanide was 0.03 to 0.08 e higher than VASP's, and no other element's differed by more."}, "notes": ["Sites are numbered by element in the order of the structure's list, and are given only where an element's atoms differ by 0.05 e or more.", "A Bader charge is not an oxidation state: in a salt it's usually smaller, and in an alloy it also counts how the atoms share the space.", "Our own script averages the atoms' charges, and gives any maximum of the density on a bond between two like atoms of a non-metal or metalloid to those atoms.", "The remaining notes are on the crystal's structure and ground state.", "Dy is calculated as trivalent, with its 4f electrons held in the core, so their moment and levels are left out. Its PAW file is pslibrary's, regenerated with an added f projector that was set by agreement with VASP.", "The gap in r²SCAN+rVV10 is usually too narrow, but the 4f levels that are left out, above all Pr's and Tb's, can really lie inside a wide gap, and make the real one narrower still."], "structure": {"cell": {"a": 6.595, "b": 7.467, "c": 10.795, "alpha": 100.51, "beta": 103.16, "gamma": 106.97}, "sites": [["K", "2i", 0.1271, 0.3745, 0.3956], ["Dy", "2i", 0.1336, 0.8467, 0.2464], ["H", "2i", 0.1367, 0.1748, 0.1101], ["H", "2i", 0.3667, 0.2298, 0.2248], ["H", "2i", 0.4388, 0.7857, 0.9363], ["C", "2i", 0.0316, 0.4373, 0.0449], ["C", "2i", 0.2926, 0.4793, 0.7261], ["C", "2i", 0.3659, 0.1306, 0.8062], ["C", "2i", 0.399, 0.4858, 0.8671], ["C", "2i", 0.4336, 0.3242, 0.904], ["C", "2i", 0.4655, 0.6599, 0.9643], ["C", "2i", 0.4835, 0.0995, 0.5085], ["O", "2i", 0.0071, 0.2658, 0.9878], ["O", "2i", 0.1019, 0.5149, 0.1662], ["O", "2i", 0.1083, 0.3442, 0.6627], ["O", "2i", 0.1616, 0.0349, 0.7565], ["O", "2i", 0.2116, 0.1378, 0.1853], ["O", "2i", 0.3057, 0.1011, 0.4366], ["O", "2i", 0.3648, 0.7586, 0.4078], ["O", "2i", 0.3852, 0.6102, 0.6792], ["O", "2i", 0.4819, 0.927, 0.2152]], "relaxed_in": "r²SCAN+rVV10", "starting_structure": "a measured one from the Crystallography Open Database"}, "values": {"mean_charges_e": {"K": 0.9, "Dy": 2.32, "H": 0.46, "C": 0.99, "O": -1.28}, "charges_of_unlike_sites_e": {"H1": 0.64, "H2": 0.65, "H3": 0.09, "C1": 1.74, "C2": 1.75, "C3": 1.78, "C4": -0.04, "C5": -0.04, "C6": -0.03, "C7": 1.76}, "mean_basin_volumes_Å3": {"K": 20.7, "Dy": 12.8, "H": 3.3, "C": 6.6, "O": 16.0}}, "ground_state": {"method": "r²SCAN+rVV10", "program": "our DFT code", "energy_above_hull_meV_per_atom": 98, "magnetic_order_without_4f_moments": "none"}, "run_times": {"this_property": ["Our DFT code, r²SCAN+rVV10 single point with Bader charges (42 atoms, 96 k-points): 41 s on 16 vCPUs (AMD EPYC)."]}}